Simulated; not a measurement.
{"formula": "Tl3SbSe3", "space_group": "P2_13", "property": "refractive index and optical absorption", "method": {"name": "r²SCAN+rVV10 by independent particles, moved to HSE06's gap, without excitons, local fields, phonons or spin–orbit coupling", "program": "dft", "known_error": "In our tests on 54 crystals with direct gaps over 1.2 eV, it missed the refractive index measured below the gap by 3% on average, while Abbe numbers were about a quarter too high, and absorption near the edge was often only half the measured."}, "notes": ["If p, d or f levels of Tl and Sb form a band edge, spin–orbit coupling mixes them, which can brighten a weak or forbidden transition, though not one that parity forbids.", "The onsets share the error of HSE06's gap. In our tests on 150 semiconductors to which it gave 1 to 4 eV, HSE06 missed the measured gap by 0.3 eV on average, and was up to about 1 eV too narrow in ionic ones.", "Coordinates of k are in the reciprocal axes of the conventional cell.", "The remaining notes are on the crystal's structure and ground state.", "The gap in r²SCAN+rVV10 is typically 20 to 30% too narrow, by our tests.", "With spin–orbit coupling a gap in r²SCAN+rVV10 is usually too narrow, so it needn't be nearer the real one than the gap without."], "caution": "Some of these results are doubtful; see the notes after them.", "values": {"refractive_index_at_long_wavelengths": 3.26, "electronic_permittivity": 10.6, "refractive_index_at_589_nm": 4.12, "abbe_number": null, "onset_of_direct_absorption_at_1_per_μm_eV": 1.7, "onset_above_band_gap_eV": 0.19, "onset_of_direct_absorption_at_10_per_μm_eV": 2.18, "direct_absorption_at_589_nm_per_μm": 7.1, "efficiency_of_an_ideal_solar_cell_0.5_μm_thick_by_direct_absorption_percent": 24.8}, "structure": {"cell": {"a": 9.45}, "sites": [["Tl", "4a", 0.0505, 0.0505, 0.0505], ["Tl", "4a", 0.5905, 0.5905, 0.5905], ["Tl", "4a", 0.8052, 0.8052, 0.8052], ["Sb", "4a", 0.3021, 0.3021, 0.3021], ["Se", "12b", 0.0529, 0.2368, 0.3962]], "relaxed_in": "r²SCAN+rVV10", "starting_structure": "a calculated one from the Materials Project"}, "ground_state": {"method": "r²SCAN+rVV10", "program": "dft", "energy_above_hull_meV_per_atom": 0, "magnetic_order": "none"}, "notes_on_the_results": {"notes": ["Every transition is moved up by 0.27 eV, which makes the least direct gap 1.69 eV, as in HSE06. The band gap in HSE06 is 1.51 eV, and without phonons nothing is absorbed between the two.", "The transition across r²SCAN+rVV10's least direct gap, at a point near k = (0.43, 0, 0), is weak: its Kane energy 2|p|²/m is 0.49 eV, as a mean over polarisations. The first transition at that point whose mean Kane energy is 1 eV or more lies 0.78 eV higher.", "Up to 9 eV, the mean ε₂, smoothed by 0.1 eV, has a peak of 16 at 3.4 eV.", "Light of 589 nm lies above the direct gap, so the index there is the real part of a complex one, which we haven't tested and which can change fast with the wavelength. The index rises by 0.5468 from 656 to 486 nm, for an Abbe number of 5.7, which doesn't count, since the crystal absorbs at or near those wavelengths.", "Sunlight (AM1.5G) offers 28.6 mA/cm² above the band gap of 1.51 eV, of which a film 500 nm thick on a mirror, with no reflection at its front, absorbs 22.3 by direct transitions. With only the radiative loss of a perfect absorber with that gap, a film's efficiency would be 24.8%.", "Spin–orbit coupling, which is left out, narrows the least direct gap by 0.14 eV, and may move the onsets by as much.", "The remaining notes are on the crystal's structure and ground state.", "Learned potentials relaxed some other structures of this formula and put them higher, and DFT didn't calculate them, so one may still be lower.", "The ground state's band edges weren't searched for again with spin–orbit coupling, so its gap with that may be too wide."]}, "run_times": {"this_property": ["HSE06 single point with band energies (28 atoms, 3×3×3 k-mesh, bands at 6 k-points): 2.4 min on 32 vCPUs (AMD EPYC).", "r²SCAN+rVV10 single point with independent-particle optics (28 atoms, 3×3×3 k-mesh, 351 bands, k·p interpolation between the k-points): 2.9 min on 4 vCPUs (AMD EPYC).", "r²SCAN+rVV10 single point with independent-particle optics (28 atoms, 3×3×3 k-mesh, 1 k-point for the optics, 44 empty bands): 96 s on 4 vCPUs (AMD EPYC).", "Together these used 94 vCPU-minutes."]}}